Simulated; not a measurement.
{"formula": "Ta2VW5", "space_group": "I4/mmm", "property": "relaxed structure and formation energy", "method": {"name": "r²SCAN", "program": "dft", "known_error": "On alloys and other crystals with few anions or none in our tests, it missed measured formation enthalpies by 0.05 eV per atom and volumes by 1.5% on average. Its competing phases and elements may have used any of our builds. Put on one zero, their energies agreed within 0.13 meV per atom in nine of ten, but about one magnetic run in fifty ended in another state."}, "notes": ["A learned potential took the relaxation's first steps, and DFT finished it. No distortion of lower symmetry was looked for, except any that an order of spins or orbitals brings, so the crystal may be unstable against one.", "The values with spin–orbit coupling rest on a further run, with no atom moved. All the others leave it out.", "The hull is built from a list of measured and predicted phases of these elements, in the same method. Most of those were relaxed by a learned potential and then loosely by DFT, which in a few left the potential's cell as it was.", "In our tests the cohesive energies of 22 transition metals missed by 0.4 eV per atom on average, and a compound carries its elements' errors in proportion.", "The states at the Fermi level are averaged over about 0.1 eV.", "A label such as W1 counts that element's sites, in the structure's order.", "The formation energy is relative to bcc Ta, bcc V and bcc W.", "Our list of phases has no other structure of this formula, so none was compared."], "structure": {"cell": {"a": 6.347, "c": 6.355}, "sites": [["Ta", "4c", 0, 0.5, 0], ["V", "2a", 0, 0, 0], ["W", "2b", 0, 0, 0.5], ["W", "8f", 0.25, 0.25, 0.25]], "relaxed_in": "r²SCAN", "before_relaxation": {"source": "a calculated one from the Alexandria database", "space_group": "I4/mmm", "cell": {"a": 6.376, "c": 6.387}, "sites": [["Ta", "4c", 0, 0.5, 0], ["V", "2a", 0, 0, 0], ["W", "2b", 0, 0, 0.5], ["W", "8f", 0.25, 0.25, 0.25]]}}, "values": {"formation_energy_eV_per_atom": -0.07, "energy_above_hull_meV_per_atom": 49, "cohesive_energy_eV_per_atom": 7.62, "band_gap_eV": 0.0, "states_at_fermi_level_per_eV_per_atom": 0.47, "unenhanced_sommerfeld_coefficient_mJ_per_K2_per_mol_of_atoms": 1.11, "density_g_per_cm3": 17.28, "volume_Å3_per_atom": 16.0, "magnetic_order": "none", "formation_energy_with_spin_orbit_eV_per_atom": -0.064, "band_gap_with_spin_orbit_eV": 0.0, "states_at_fermi_level_with_spin_orbit_per_eV_per_atom": 0.46, "dimensions_of_bonding": 3, "is_polar": false, "nearest_neighbours_Å": {"Ta–W": 2.75, "V–W": 2.75, "W–W": 2.75}, "neighbours": {"Ta": "10 W (8 at 2.75 and 2 at 3.17 Å), 2 V at 3.17 Å and 2 Ta at 3.18 Å", "V": "10 W (8 at 2.75 and 2 at 3.18 Å) and 4 Ta at 3.17 Å", "W1": "8 W at 2.75 Å, 4 Ta at 3.17 Å and 2 V at 3.18 Å", "W2": "4 Ta at 2.75 Å, 2 V at 2.75 Å and 8 W (2 at 2.75, 4 at 3.17 and 2 at 3.18 Å)"}, "lowest_mixture_of_other_formulas": [{"formula": "TaW2", "space_group": "I4/mmm", "share_of_atoms": 0.625, "formation_energy_eV_per_atom": -0.119, "structure_is_from": "OQMD"}, {"formula": "VW3", "space_group": "Fm-3m", "share_of_atoms": 0.25, "formation_energy_eV_per_atom": -0.092, "structure_is_from": "the Materials Project"}, {"formula": "Ta2V3W", "space_group": "R-3m", "share_of_atoms": 0.125, "formation_energy_eV_per_atom": -0.171, "structure_is_from": "Alexandria"}], "energy_above_that_mixture_meV_per_atom": 49}, "notes_on_the_results": {"notes": ["No lower state came from starting with parallel or opposed spins."]}, "run_times": {"relaxation_and_ground_state": ["The learned potential PET-OMat, first guess at the structure, which DFT may not use (8 atoms): 9 s on 4 vCPUs (AMD EPYC).", "r²SCAN single point, 7 runs: from 9 s (8 atoms, 4×4×4 k-mesh, spin-polarised) to 25 s (16 atoms, 128 k-points, spin-polarised, light settings) on 4 vCPUs (AMD EPYC), summing to 97 s.", "r²SCAN single point, 2 runs (16 atoms, 128 k-points, spin-polarised, light settings): 12 to 13 s each on 16 vCPUs (AMD EPYC).", "r²SCAN relaxation (8 atoms, 7×7×7 k-mesh, 5 steps): 16 s on 4 vCPUs (AMD EPYC).", "r²SCAN single point with band energies (8 atoms, 7×7×7 k-mesh, bands at 163 k-points): 20 s on 4 vCPUs (AMD EPYC).", "r²SCAN single point with density of states (8 atoms, 6×6×6 k-mesh, 12×12×12 k-mesh for the density of states): 20 s on 4 vCPUs (AMD EPYC).", "r²SCAN+SOC single point with density of states (8 atoms, 6×6×6 k-mesh, 12×12×12 k-mesh for the density of states): 21 s on 16 vCPUs (AMD EPYC).", "Together these used 23 vCPU-minutes."]}}